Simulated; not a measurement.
{"subject": "Diffusion of W in place of Ta, with one Ta vacancy, along the (11-22) twin boundary of TaN (WC type)", "series": ["Vacancies, alone or with a guest, diffusing along the (11-22) twin boundary of TaN (WC type), in which the moving element changes", "Diffusion of W in place of Ta, with one Ta vacancy, along grain boundaries of TaN (WC type), in which the boundary changes"], "method": "Plane-wave PAW r²SCAN, at a cutoff of 510 eV, with no spin–orbit coupling, zero-point energy, tunnelling or entropy. The periodic cell has 208 sites and one defect, 9.7 Å from its images. Its size is fixed, as are the atoms at its second boundary, 14.3 Å away. The perfect crystal's cell has 128 sites, and meshes that are about as dense. A learned potential proposed the defect's forms and the hops between them, some of several atoms at once, within about 4.5 Å of the boundary. An optimiser of ours then relaxed on r²SCAN's forces the forms that might be lowest, and the forms and saddles of the lowest routes, aiming at 0.03 eV/Å, on 4 k-points and with a Gaussian smearing of 0.25 eV. Those runs had no spin. It passed by those of the host's hops that the potential, corrected by the case's DFT results, put about 0.3 eV or more under their route's top. Hops in which atoms pass from site to site in a ring round the cell were left out. Each relaxed hop was traced from end to end, in steps that move no atom by more than about 1 Å, so a short one may have no points but its ends and its top. No frequencies were calculated. Each energy is a single point on 24 k-points, with a search for lower electronic states, extrapolated from a smearing of 0.15 eV. There the program solves a few k-points and interpolates to the rest, and the search's trials take a coarser mesh. The other methods are such single points on r²SCAN's deciding structures, on 24 k-points, scaled to their own volume of TaN: PBEsol (480 eV, lengths × 0.9954) and RPBE (480 eV, lengths × 1.0098). Lengths, charges and moments are r²SCAN's. A route is a chain of hops that carries W on without end, at least partly along the named direction, and its migration barrier is its highest point over that defect's lowest form. A guest and its vacancy or extra atom travel together, within about half the cell's width, so routes on which they part are left out. Of the host's atoms only Ta was sent from site to site, so forms and routes with antisites weren't sought, though any that turned up count. They could raise or lower the barrier. Each migration barrier counts from the lowest state in its own cell, so where the boundary binds the mover it can have a higher one than the crystal and still carry more.", "known_errors": "In random cases without a gap, a second search, twice as hard and on another potential, changed the easiest direction's value by 0.03 eV on average (2% of the mean value), and by over 0.1 eV in 4 of 32, and the other direction's by 0.02 eV on average (1% of the mean value), and by over 0.1 eV in 3 of 32. In tests, mostly of metals' grain boundaries, a new search in a cell of about twice the area changed the easiest direction's value by 0.15 eV on average (8% of the mean value), and by over 0.1 eV in 7 of 12, and the other direction's by 0.13 eV on average (6% of the mean value), and by over 0.1 eV in 3 of 11. One ordered boundary or interface at 0 K isn't a real one, which is more disordered and has many routes.", "lab_check": "Too few measurements could be compared to pass or fail our migration barriers in conducting compounds. The mean error of r²SCAN was 1.56 eV for 3 loosely measured activation energies of guests in films of TiN (205% of their size, with all of ours too high). Such measurements disagree widely, and a film may have open gaps between its grains.", "clean_boundary": {"method": "r²SCAN", "crystal": "WC type", "disorientation_deg": 103.69, "energy_J_m2": 2.874, "excess_volume_A": 0.91, "work_of_separation_J_m2": 3.83, "roomiest_hole_radius_A": 2.39, "roomiest_hole_radius_in_the_bulk_A": 1.84, "repeat_in_coincidence_cells": 1, "found_by": "A search of 1,150 trials on interatomic potentials, ranked by the learned PET-MAD, varied the grains' slide, the boundary's number of atoms and its repeat, at the crystal's composition. r²SCAN relaxed the lowest candidates, and this is the lowest of those that ended soundly, or the simplest that ties with it."}, "doubts": ["Some of these results are doubtful; see the notes after them."], "in_the_perfect_crystal": [{"defect": "W in place of Ta, with one Ta vacancy", "searched": {"PET-MAD": {"starts": 41, "forms": 15, "paths": 63}, "r²SCAN": {"forms": 12, "paths": 3, "further_tops_looked_at": 2}}, "forms": [{"form": "A", "W": {"neighbours_A": {"N": [2.13, 2.2, 2.2, 2.21, 2.22, 2.22]}, "next_atom_beyond_those_A": 2.88, "Voronoi_volume_A3": 10.4, "from_the_nearest_Ta_site_A": 0.01, "Bader_charge_e": 1.34, "moment_muB": -0.0}, "emptiest_Ta_site_before_it_was_emptied": {"neighbours_A": {"N": [2.23, 2.23, 2.23, 2.23, 2.23, 2.23]}, "next_atom_beyond_those_A": 2.88, "Voronoi_volume_A3": 10.8}, "nearest_atom_to_that_site_now_A": 2.32, "W_to_that_A": 4.12, "over_the_lowest_form_eV": {"r²SCAN": 0.0}}, {"form": "B", "W": {"neighbours_A": {"N": [2.21, 2.21, 2.21, 2.21, 2.21, 2.23]}, "next_atom_beyond_those_A": 2.88, "Voronoi_volume_A3": 10.6, "from_the_nearest_Ta_site_A": 0.0, "Bader_charge_e": 1.28, "moment_muB": -0.01}, "emptiest_Ta_site_before_it_was_emptied": {"neighbours_A": {"N": [2.23, 2.23, 2.23, 2.23, 2.23, 2.23]}, "next_atom_beyond_those_A": 2.88, "Voronoi_volume_A3": 10.8}, "nearest_atom_to_that_site_now_A": 2.33, "W_to_that_A": 5.85, "over_the_lowest_form_eV": {"r²SCAN": 0.07}}, {"form": "C", "W": {"neighbours_A": {"N": [2.18, 2.18, 2.18, 2.25, 2.25, 2.25]}, "next_atom_beyond_those_A": 2.93, "Voronoi_volume_A3": 10.7, "from_the_nearest_Ta_site_A": 0.08, "Bader_charge_e": 1.41, "moment_muB": -0.01}, "emptiest_Ta_site_before_it_was_emptied": {"neighbours_A": {"N": [2.23, 2.23, 2.23, 2.23, 2.23, 2.23]}, "next_atom_beyond_those_A": 2.88, "Voronoi_volume_A3": 10.8}, "nearest_atom_to_that_site_now_A": 2.31, "W_to_that_A": 2.8, "over_the_lowest_form_eV": {"r²SCAN": 0.08}}, {"form": "D", "W": {"neighbours_A": {"N": [2.2, 2.2, 2.2, 2.2, 2.2, 2.2]}, "next_atom_beyond_those_A": 2.88, "Voronoi_volume_A3": 10.5, "from_the_nearest_Ta_site_A": 0.0, "Bader_charge_e": 1.31, "moment_muB": -0.0}, "emptiest_Ta_site_before_it_was_emptied": {"neighbours_A": {"N": [2.23, 2.23, 2.23, 2.23, 2.23, 2.23]}, "next_atom_beyond_those_A": 2.88, "Voronoi_volume_A3": 10.8}, "nearest_atom_to_that_site_now_A": 2.32, "W_to_that_A": 5.87, "over_the_lowest_form_eV": {"r²SCAN": 0.09}}, {"form": "E", "W": {"neighbours_A": {"N": [1.93, 1.93, 1.94]}, "next_atom_beyond_those_A": 3.25, "Voronoi_volume_A3": 14.7, "from_the_nearest_Ta_site_A": 1.44, "Bader_charge_e": 1.33}, "emptiest_Ta_site_before_it_was_emptied": {"neighbours_A": {"N": [2.23, 2.23, 2.23, 2.23, 2.23, 2.23]}, "next_atom_beyond_those_A": 2.88, "Voronoi_volume_A3": 10.8}, "nearest_atom_to_that_site_now_A": 1.44, "W_to_that_A": 1.44, "over_the_lowest_form_eV": {"r²SCAN": 1.31}}], "main_hops": [{"hop": 1, "between_forms": ["C", "E"], "atoms_that_move_A": [["W", 1.36]], "W_at_the_top": {"neighbours_A": {"N": [2.01, 2.01, 2.01]}, "next_atom_beyond_those_A": 2.88, "Voronoi_volume_A3": 13.4, "Bader_charge_e": 1.43}, "top_over_its_two_ends_eV": {"r²SCAN": [2.12, 0.89]}, "top_over_the_lowest_form_eV": {"r²SCAN": 2.19}}, {"hop": 2, "between_forms": ["C", "A"], "atoms_that_move_A": [["Ta", 2.86]], "Ta_at_the_top": {"neighbours_A": {"N": [1.96, 1.98]}, "next_atom_beyond_those_A": 2.51, "Voronoi_volume_A3": 12.8, "Bader_charge_e": 1.89, "moment_muB": -0.2}, "top_over_its_two_ends_eV": {"r²SCAN": [3.82, 3.9]}, "top_over_the_lowest_form_eV": {"r²SCAN": 3.9}}], "lowest_route_in_any_direction": {"hops_in_a_repeat": 8, "repeat_A": 2.88, "highest_hop": 2, "migration_barrier_eV": {"r²SCAN": 3.9, "PBEsol": 3.89, "RPBE": 3.66}}}], "at_the_boundary": [{"defect": "W in place of Ta, with one Ta vacancy", "searched": {"PET-MAD": {"starts": 118, "forms": 185, "paths": 1114}, "r²SCAN": {"forms": 57, "paths": 31, "further_tops_looked_at": 39}}, "forms": [{"form": "A", "W": {"height_A": 2.01, "neighbours_A": {"N": [2.13, 2.13, 2.2, 2.25, 2.3]}, "next_atom_beyond_those_A": 2.81, "Voronoi_volume_A3": 13.4, "from_the_nearest_Ta_site_A": 0.05, "Bader_charge_e": 1.11}, "emptiest_Ta_site_before_it_was_emptied": {"height_A": 0.97, "neighbours_A": {"N": [2.05, 2.16, 2.17, 2.26, 2.37]}, "next_atom_beyond_those_A": 2.81, "Voronoi_volume_A3": 13.3}, "nearest_atom_to_that_site_now_A": 2.1, "W_to_that_A": 3.98, "over_the_lowest_form_eV": {"r²SCAN": 0.0}}, {"form": "B", "W": {"height_A": 2.01, "neighbours_A": {"N": [2.07, 2.19, 2.21, 2.22, 2.31]}, "next_atom_beyond_those_A": 2.83, "Voronoi_volume_A3": 13.6, "from_the_nearest_Ta_site_A": 0.06, "Bader_charge_e": 1.21, "moment_muB": 0.03}, "emptiest_Ta_site_before_it_was_emptied": {"height_A": 0.97, "neighbours_A": {"N": [2.05, 2.16, 2.17, 2.26, 2.37]}, "next_atom_beyond_those_A": 2.81, "Voronoi_volume_A3": 13.3}, "nearest_atom_to_that_site_now_A": 2.13, "W_to_that_A": 3.42, "over_the_lowest_form_eV": {"r²SCAN": 0.1}}, {"form": "C", "W": {"height_A": 0.92, "neighbours_A": {"N": [1.97, 2.15, 2.21, 2.25, 2.29]}, "next_atom_beyond_those_A": 2.87, "Voronoi_volume_A3": 12.9, "from_the_nearest_Ta_site_A": 0.15, "Bader_charge_e": 1.44}, "emptiest_Ta_site_before_it_was_emptied": {"height_A": 0.97, "neighbours_A": {"N": [2.05, 2.16, 2.17, 2.26, 2.37]}, "next_atom_beyond_those_A": 2.81, "Voronoi_volume_A3": 13.3}, "nearest_atom_to_that_site_now_A": 2.09, "W_to_that_A": 2.98, "over_the_lowest_form_eV": {"r²SCAN": 0.35}}, {"form": "D", "W": {"height_A": 0.02, "neighbours_A": {"N": [1.98, 2.0]}, "next_atom_beyond_those_A": 2.45, "Voronoi_volume_A3": 14.7, "from_the_nearest_Ta_site_A": 1.77, "Bader_charge_e": 0.84, "moment_muB": 0.0}, "emptiest_Ta_site_before_it_was_emptied": {"height_A": 0.97, "neighbours_A": {"N": [2.05, 2.16, 2.17, 2.26, 2.37]}, "next_atom_beyond_those_A": 2.81, "Voronoi_volume_A3": 13.3}, "nearest_atom_to_that_site_now_A": 2.03, "W_to_that_A": 2.34, "over_the_lowest_form_eV": {"r²SCAN": 0.44}}, {"form": "E", "W": {"height_A": 1.03, "neighbours_A": {"N": [2.05, 2.06, 2.15, 2.2, 2.42]}, "next_atom_beyond_those_A": 2.76, "Voronoi_volume_A3": 12.9, "from_the_nearest_Ta_site_A": 0.07, "Bader_charge_e": 1.31, "moment_muB": 0.02}, "emptiest_Ta_site_before_it_was_emptied": {"height_A": 1.97, "neighbours_A": {"N": [2.16, 2.17, 2.24, 2.27, 2.29]}, "next_atom_beyond_those_A": 2.81, "Voronoi_volume_A3": 14.0}, "nearest_atom_to_that_site_now_A": 2.31, "W_to_that_A": 3.98, "over_the_lowest_form_eV": {"r²SCAN": 0.58}}, {"form": "F", "W": {"height_A": 1.0, "neighbours_A": {"N": [2.03, 2.14, 2.14, 2.22, 2.39]}, "next_atom_beyond_those_A": 2.78, "Voronoi_volume_A3": 12.9, "from_the_nearest_Ta_site_A": 0.04, "Bader_charge_e": 1.3, "moment_muB": -0.03}, "emptiest_Ta_site_before_it_was_emptied": {"height_A": 1.97, "neighbours_A": {"N": [2.16, 2.17, 2.24, 2.27, 2.29]}, "next_atom_beyond_those_A": 2.81, "Voronoi_volume_A3": 14.0}, "nearest_atom_to_that_site_now_A": 2.31, "W_to_that_A": 4.58, "over_the_lowest_form_eV": {"r²SCAN": 0.63}}, {"form": "G", "W": {"height_A": 0.88, "neighbours_A": {"N": [1.88, 2.07]}, "next_atom_beyond_those_A": 2.77, "Voronoi_volume_A3": 17.5, "from_the_nearest_Ta_site_A": 1.52, "Bader_charge_e": 0.63, "moment_muB": 0.24}, "emptiest_Ta_site_before_it_was_emptied": {"height_A": 0.97, "neighbours_A": {"N": [2.05, 2.16, 2.17, 2.26, 2.37]}, "next_atom_beyond_those_A": 2.81, "Voronoi_volume_A3": 13.3}, "nearest_atom_to_that_site_now_A": 1.93, "W_to_that_A": 2.85, "over_the_lowest_form_eV": {"r²SCAN": 0.99}}, {"form": "H", "W": {"height_A": 1.0, "neighbours_A": {"N": [2.03, 2.08, 2.13, 2.2, 2.44]}, "next_atom_beyond_those_A": 2.78, "Voronoi_volume_A3": 12.2, "from_the_nearest_Ta_site_A": 0.03, "Bader_charge_e": 1.23, "moment_muB": 0.02}, "emptiest_Ta_site_before_it_was_emptied": {"height_A": 1.97, "neighbours_A": {"N": [2.16, 2.17, 2.24, 2.27, 2.29]}, "next_atom_beyond_those_A": 2.81, "Voronoi_volume_A3": 14.0}, "nearest_atom_to_that_site_now_A": 1.8, "W_to_that_A": 4.56, "host_atoms_well_off_their_sites": 1, "over_the_lowest_form_eV": {"r²SCAN": 1.47}}], "main_hops": [{"hop": 1, "between_forms": ["E", "one that isn't listed"], "atoms_that_move_A": [["Ta", 2.23]], "Ta_at_the_top": {"height_A": 0.58, "neighbours_A": {"N": [2.01, 2.01]}, "next_atom_beyond_those_A": 2.41, "Voronoi_volume_A3": 17.5, "Bader_charge_e": 1.5}, "top_over_the_lowest_form_eV": {"r²SCAN": 2.05}}, {"hop": 2, "between_forms": ["E", "G"], "atoms_that_move_A": [["W", 2.88]], "W_at_the_top": {"height_A": 0.55, "neighbours_A": {"N": [1.9, 2.15]}, "next_atom_beyond_those_A": 2.56, "Voronoi_volume_A3": 16.3, "Bader_charge_e": 0.55}, "top_over_its_two_ends_eV": {"r²SCAN": [1.48, 1.07]}, "top_over_the_lowest_form_eV": {"r²SCAN": 2.06}}, {"hop": 3, "between_forms": ["D", "C"], "atoms_that_move_A": [["W", 2.19]], "W_at_the_top": {"height_A": 0.45, "neighbours_A": {"N": [1.88, 1.91]}, "next_atom_beyond_those_A": 2.61, "Voronoi_volume_A3": 15.2, "Bader_charge_e": 1.17}, "top_over_its_two_ends_eV": {"r²SCAN": [1.73, 1.83]}, "top_over_the_lowest_form_eV": {"r²SCAN": 2.17}}, {"hop": 4, "between_forms": ["H", "one that isn't listed"], "atoms_that_move_A": [["Ta", 1.8]], "Ta_at_the_top": {"height_A": 1.44, "neighbours_A": {"N": [2.08, 2.11, 2.13]}, "next_atom_beyond_those_A": 2.87, "Voronoi_volume_A3": 16.3, "Bader_charge_e": 1.68}, "top_over_the_lowest_form_eV": {"r²SCAN": 2.18}}, {"hop": 5, "between_forms": ["one that isn't listed", "one that isn't listed"], "atoms_that_move_A": [["Ta", 1.76]], "Ta_at_the_top": {"height_A": 1.03, "neighbours_A": {"N": [2.01, 2.07, 2.08, 2.25]}, "next_atom_beyond_those_A": 2.93, "Voronoi_volume_A3": 14.5, "Bader_charge_e": 1.94, "moment_muB": 0.05}, "top_over_the_lowest_form_eV": {"r²SCAN": 2.21}}, {"hop": 6, "between_forms": ["F", "H"], "atoms_that_move_A": [["Ta", 1.75]], "Ta_at_the_top": {"height_A": 1.03, "neighbours_A": {"N": [2.02, 2.06, 2.1, 2.22]}, "next_atom_beyond_those_A": 2.92, "Voronoi_volume_A3": 14.4, "Bader_charge_e": 1.94, "moment_muB": 0.2}, "top_over_its_two_ends_eV": {"r²SCAN": [1.6, 0.77]}, "top_over_the_lowest_form_eV": {"r²SCAN": 2.24}}], "lowest_route_along_[1-100]": {"hops_in_a_repeat": 17, "repeat_A": {"[1-100]": 5.09, "[11-2-3]": 0.0}, "highest_hop": 6, "migration_barrier_eV": {"r²SCAN": 2.24, "PBEsol": 1.93, "RPBE": 1.99}}, "lowest_route_along_[11-2-3]": {"hops_in_a_repeat": 20, "repeat_A": {"[1-100]": 0.0, "[11-2-3]": 4.12}, "highest_hop": 2, "migration_barrier_eV": {"r²SCAN": 2.06, "PBEsol": 2.31, "RPBE": 1.88}}}], "result": {"in the perfect crystal": {"migration_barrier_eV": {"r²SCAN": 3.9, "PBEsol": 3.89, "RPBE": 3.66}}, "along [1-100]": {"migration_barrier_eV": {"r²SCAN": 2.24, "PBEsol": 1.93, "RPBE": 1.99}}, "along [11-2-3]": {"migration_barrier_eV": {"r²SCAN": 2.06, "PBEsol": 2.31, "RPBE": 1.88}}, "segregation_energy_eV_negative_if_bound": {"r²SCAN": -1.5, "PBEsol": -1.3, "RPBE": -1.39}, "easiest_top_over_the_lowest_state_in_the_perfect_crystal_eV": {"r²SCAN": 0.56, "PBEsol": 0.63, "RPBE": 0.48}, "easiest_direction_less_the_perfect_crystal_eV": {"r²SCAN": -1.84, "PBEsol": -1.96, "RPBE": -1.79}, "agreement": "The methods agree on the sign. In r²SCAN, PBEsol and RPBE the migration barrier is lower along the boundary. They span 0.17 eV, or 9% of the largest.", "with_the_segregation_energy_counted": {"about": "That difference plus the segregation energy is the change in the activation energy of the flux that this defect carries, while it's dilute and in equilibrium with the perfect crystal. A strongly bound one soon fills its sites, and then gains less. Another defect may carry more.", "easiest_direction_less_the_perfect_crystal_eV": {"r²SCAN": -3.34, "PBEsol": -3.25, "RPBE": -3.18}, "agreement": "The methods agree on the sign. In r²SCAN, PBEsol and RPBE that flux has a lower activation energy along the boundary. They span 0.16 eV, or 5% of the largest."}, "log10_rates": {"about": "The common logarithm of (kT/h) exp(−E/kT), per second, with that migration barrier as E. The prefactor is assumed, and entropies and correlation are left out, so it may be off by a few powers of ten. It's for a defect that is already there.", "at_100_C": {"easiest direction": {"r²SCAN": -14.9, "PBEsol": -13.2, "RPBE": -12.5, "spread": 2.4}, "perfect crystal": {"r²SCAN": -39.8, "PBEsol": -39.6, "RPBE": -36.5, "spread": 3.3}}, "at_400_C": {"easiest direction": {"r²SCAN": -2.3, "PBEsol": -1.3, "RPBE": -0.9, "spread": 1.4}, "perfect crystal": {"r²SCAN": -16.1, "PBEsol": -16.0, "RPBE": -14.3, "spread": 1.8}}}}, "structures": {"of": "W in place of Ta, with one Ta vacancy, at the boundary, relaxed in r²SCAN", "cell_A": [[5.0862, 8.2328, 0.0], [-5.0862, 8.2328, 0.0], [0.0, 0.0, 28.5734]], "boundary_at_z_A": 14.29, "symbols": "N N N N N N N N Ta Ta Ta Ta Ta Ta Ta Ta Ta Ta Ta Ta Ta Ta Ta Ta N N N N N N N N N N N N N N N N N N N N N N N N N N N N N N N N N N N N N N N N N N N N N N N N N N N N N N N N N N N N N N N N N N N N N N N N N N N N N N N N N N N N N N N N N N N N N N N N Ta Ta Ta Ta Ta Ta Ta Ta Ta Ta Ta Ta Ta Ta Ta Ta Ta Ta Ta Ta Ta Ta Ta Ta Ta Ta Ta Ta Ta Ta Ta Ta Ta Ta Ta Ta Ta Ta Ta Ta Ta Ta Ta Ta Ta Ta Ta Ta Ta Ta Ta Ta Ta Ta Ta Ta Ta Ta Ta Ta Ta Ta Ta Ta Ta Ta Ta Ta Ta Ta Ta Ta Ta Ta Ta Ta Ta Ta Ta Ta Ta Ta Ta Ta Ta Ta W", "lowest_form_A": [[2.83, 2.82, 1.04], [2.25, 0.76, 27.53], [2.83, 6.94, 1.04], [2.25, 4.88, 27.53], [2.83, 11.05, 1.04], [2.25, 8.99, 27.53], [2.83, 15.17, 1.04], [2.25, 13.11, 27.53], [1.9, 0.88, 0.98], [4.6, 1.99, 1.97], [0.49, 4.05, 26.61], [3.19, 2.94, 27.6], [1.9, 5.0, 0.98], [4.6, 6.11, 1.97], [0.49, 8.16, 26.61], [3.19, 7.05, 27.6], [1.9, 9.11, 0.98], [4.6, 10.22, 1.97], [0.49, 12.28, 26.61], [3.19, 11.17, 27.6], [1.9, 13.23, 0.98], [4.6, 14.34, 1.97], [0.49, 16.4, 26.61], [3.19, 15.29, 27.6], [0.36, 3.98, 2.12], [2.88, 0.92, 3.0], [0.33, 2.0, 4.05], [2.89, 3.04, 5.09], [0.34, 4.1, 6.12], [2.89, 1.03, 7.14], [0.35, 2.08, 8.18], [2.89, 3.12, 9.19], [0.34, 0.07, 10.23], [2.89, 1.13, 11.24], [0.4, 2.22, 12.19], [2.88, 3.21, 13.2], [2.25, 1.35, 15.31], [4.72, 0.15, 16.39], [2.18, 3.21, 17.3], [4.75, 2.12, 18.33], [2.19, 1.08, 19.36], [4.74, 0.03, 20.39], [2.19, 3.09, 21.43], [4.74, 2.04, 22.46], [2.2, 0.99, 23.48], [4.76, 4.06, 24.52], [2.2, 2.98, 25.57], [4.72, 1.93, 26.45], [0.36, 8.1, 2.12], [2.88, 5.04, 3.0], [0.33, 6.12, 4.05], [2.89, 7.16, 5.09], [0.35, 8.21, 6.12], [2.89, 5.15, 7.14], [0.35, 6.2, 8.17], [2.88, 7.25, 9.22], [0.35, 4.19, 10.26], [2.94, 5.23, 11.19], [0.28, 6.32, 12.18], [2.94, 7.69, 13.3], [2.28, 5.42, 15.37], [4.71, 4.26, 16.41], [2.18, 7.32, 17.3], [4.75, 6.24, 18.34], [2.2, 5.2, 19.39], [4.74, 4.14, 20.4], [2.2, 7.21, 21.43], [4.74, 6.16, 22.46], [2.2, 5.11, 23.49], [4.76, 8.18, 24.52], [2.2, 7.1, 25.57], [4.72, 6.04, 26.45], [0.36, 12.22, 2.12], [2.88, 9.16, 3.0], [0.33, 10.23, 4.05], [2.89, 11.28, 5.09], [0.35, 12.33, 6.11], [2.89, 9.26, 7.16], [0.35, 10.3, 8.18], [2.89, 11.36, 9.21], [0.35, 8.26, 10.24], [2.88, 9.37, 11.29], [0.34, 10.44, 12.16], [2.8, 11.59, 13.24], [2.21, 9.57, 15.31], [4.7, 8.36, 16.38], [2.19, 11.44, 17.29], [4.74, 10.35, 18.33], [2.19, 9.31, 19.37], [4.74, 8.26, 20.4], [2.2, 11.32, 21.43], [4.74, 10.28, 22.46], [2.2, 9.22, 23.48], [4.76, 12.29, 24.52], [2.2, 11.22, 25.57], [4.72, 10.16, 26.45], [0.36, 16.34, 2.12], [2.88, 13.27, 3.0], [0.33, 14.35, 4.05], [2.89, 15.39, 5.09], [0.34, 16.45, 6.12], [2.89, 13.38, 7.14], [0.35, 14.43, 8.17], [2.89, 15.48, 9.19], [0.34, 12.41, 10.23], [2.89, 13.47, 11.28], [0.36, 14.54, 12.16], [2.87, 15.69, 13.21], [2.26, 13.66, 15.33], [4.72, 12.48, 16.42], [2.2, 15.56, 17.27], [4.75, 14.48, 18.33], [2.2, 13.43, 19.37], [4.74, 12.38, 20.4], [2.2, 15.44, 21.43], [4.74, 14.39, 22.46], [2.2, 13.34, 23.48], [4.76, 16.41, 24.52], [2.2, 15.33, 25.57], [4.72, 14.28, 26.45], [2.03, 2.99, 3.03], [4.59, 4.07, 4.05], [2.04, 0.99, 5.09], [4.58, 2.04, 6.12], [2.04, 3.09, 7.14], [4.59, 0.01, 8.18], [2.05, 1.07, 9.19], [4.59, 2.11, 10.23], [2.06, 3.2, 11.26], [2.01, 1.19, 13.29], [3.11, 3.35, 15.19], [0.48, 2.14, 16.25], [3.04, 1.15, 17.29], [0.49, 0.06, 18.32], [3.04, 3.13, 19.37], [0.5, 2.08, 20.4], [3.04, 1.03, 21.42], [0.5, 4.1, 22.46], [3.04, 3.05, 23.48], [0.5, 2.01, 24.52], [3.06, 0.93, 25.54], [2.03, 7.11, 3.03], [4.59, 8.18, 4.05], [2.04, 5.11, 5.09], [4.58, 6.16, 6.12], [2.04, 7.2, 7.15], [4.59, 4.13, 8.17], [2.06, 5.19, 9.21], [4.58, 6.22, 10.22], [2.0, 7.23, 11.35], [4.53, 4.18, 12.31], [3.13, 7.26, 15.25], [0.52, 6.21, 16.25], [3.06, 5.24, 17.35], [0.49, 4.17, 18.34], [3.04, 7.25, 19.37], [0.5, 6.2, 20.4], [3.04, 5.15, 21.43], [0.5, 8.22, 22.46], [3.04, 7.17, 23.48], [0.5, 6.13, 24.52], [3.06, 5.05, 25.54], [2.03, 11.22, 3.03], [4.59, 12.3, 4.05], [2.04, 9.22, 5.09], [4.58, 10.27, 6.12], [2.04, 11.32, 7.15], [4.58, 8.25, 8.18], [2.05, 9.29, 9.23], [4.6, 10.37, 10.26], [2.03, 11.42, 11.26], [4.63, 8.3, 12.3], [1.83, 9.45, 13.32], [3.17, 11.5, 15.25], [0.47, 10.39, 16.24], [3.04, 9.36, 17.29], [0.49, 8.29, 18.32], [3.04, 11.36, 19.37], [0.5, 10.31, 20.39], [3.04, 9.27, 21.43], [0.5, 12.34, 22.46], [3.04, 11.28, 23.48], [0.5, 10.24, 24.52], [3.06, 9.17, 25.54], [2.03, 15.34, 3.03], [4.59, 16.41, 4.05], [2.04, 13.34, 5.09], [4.58, 14.39, 6.12], [2.04, 15.44, 7.14], [4.59, 12.37, 8.18], [2.05, 13.42, 9.2], [4.59, 14.46, 10.24], [2.04, 15.53, 11.25], [4.58, 12.47, 12.37], [1.9, 13.55, 13.31], [3.22, 15.58, 15.24], [0.48, 14.48, 16.24], [3.05, 13.49, 17.31], [0.49, 12.41, 18.34], [3.04, 15.49, 19.36], [0.5, 14.43, 20.4], [3.04, 13.38, 21.42], [0.5, 16.45, 22.46], [3.04, 15.4, 23.48], [0.5, 14.36, 24.52], [3.06, 13.28, 25.54], [4.58, 0.07, 12.27]], "top_of_the_easiest_route_A": [[2.83, 2.82, 1.04], [2.25, 0.76, 27.53], [2.83, 6.94, 1.04], [2.25, 4.88, 27.53], [2.83, 11.05, 1.04], [2.25, 8.99, 27.53], [2.83, 15.17, 1.04], [2.25, 13.11, 27.53], [1.9, 0.88, 0.98], [4.6, 1.99, 1.97], [0.49, 4.05, 26.61], [3.19, 2.94, 27.6], [1.9, 5.0, 0.98], [4.6, 6.11, 1.97], [0.49, 8.16, 26.61], [3.19, 7.05, 27.6], [1.9, 9.11, 0.98], [4.6, 10.22, 1.97], [0.49, 12.28, 26.61], [3.19, 11.17, 27.6], [1.9, 13.23, 0.98], [4.6, 14.34, 1.97], [0.49, 16.4, 26.61], [3.19, 15.29, 27.6], [0.36, 3.98, 2.12], [2.88, 0.92, 3.0], [0.32, 2.0, 4.04], [2.88, 3.03, 5.08], [0.34, 4.08, 6.1], [2.89, 1.01, 7.13], [0.33, 2.06, 8.15], [2.88, 3.12, 9.18], [0.32, 0.04, 10.2], [2.93, 1.12, 11.14], [0.36, 1.95, 12.08], [2.8, 3.46, 13.28], [2.28, 1.35, 15.3], [4.73, 0.17, 16.41], [2.22, 3.22, 17.32], [4.77, 2.14, 18.35], [2.21, 1.1, 19.39], [4.75, 0.04, 20.41], [2.21, 3.11, 21.44], [4.75, 2.05, 22.47], [2.21, 1.0, 23.49], [4.76, 4.07, 24.53], [2.2, 2.99, 25.57], [4.72, 1.93, 26.45], [0.36, 8.1, 2.12], [2.88, 5.04, 3.0], [0.32, 6.11, 4.05], [2.88, 7.15, 5.08], [0.34, 8.2, 6.11], [2.88, 5.13, 7.14], [0.33, 6.17, 8.18], [2.87, 7.24, 9.2], [0.38, 4.12, 10.13], [2.82, 5.22, 11.27], [0.34, 6.41, 12.19], [2.81, 7.6, 13.27], [2.22, 5.52, 15.31], [4.74, 4.26, 16.42], [2.21, 7.35, 17.3], [4.76, 6.25, 18.34], [2.21, 5.22, 19.38], [4.75, 4.16, 20.4], [2.21, 7.22, 21.44], [4.75, 6.17, 22.46], [2.21, 5.11, 23.49], [4.76, 8.18, 24.53], [2.2, 7.1, 25.57], [4.72, 6.05, 26.45], [0.36, 12.22, 2.12], [2.88, 9.15, 3.0], [0.32, 10.23, 4.05], [2.88, 11.27, 5.08], [0.34, 12.32, 6.1], [2.88, 9.25, 7.14], [0.34, 10.29, 8.16], [2.88, 11.35, 9.21], [0.32, 8.27, 10.23], [2.88, 9.4, 11.28], [0.31, 10.44, 12.13], [2.56, 11.59, 13.3], [2.28, 9.58, 15.34], [4.73, 8.37, 16.43], [2.22, 11.46, 17.3], [4.75, 10.38, 18.38], [2.21, 9.33, 19.38], [4.75, 8.27, 20.41], [2.21, 11.34, 21.44], [4.75, 10.29, 22.47], [2.21, 9.23, 23.49], [4.76, 12.3, 24.53], [2.2, 11.22, 25.57], [4.72, 10.16, 26.45], [0.36, 16.33, 2.12], [2.88, 13.27, 3.0], [0.32, 14.34, 4.04], [2.88, 15.38, 5.08], [0.34, 16.43, 6.1], [2.88, 13.37, 7.13], [0.33, 14.42, 8.16], [2.88, 15.45, 9.19], [0.3, 12.41, 10.23], [2.75, 13.52, 11.22], [0.34, 14.56, 12.18], [2.86, 15.54, 13.19], [2.28, 13.71, 15.29], [4.74, 12.54, 16.42], [2.2, 15.57, 17.28], [4.76, 14.5, 18.34], [2.21, 13.45, 19.37], [4.75, 12.39, 20.41], [2.21, 15.45, 21.44], [4.75, 14.4, 22.46], [2.21, 13.35, 23.49], [4.76, 16.42, 24.53], [2.2, 15.34, 25.57], [4.72, 14.28, 26.45], [2.03, 2.99, 3.02], [4.58, 4.06, 4.05], [2.04, 0.98, 5.08], [4.58, 2.02, 6.11], [2.03, 3.07, 7.13], [4.58, -0.02, 8.18], [2.05, 1.04, 9.18], [4.58, 2.1, 10.2], [2.0, 3.09, 11.24], [4.53, 0.07, 12.31], [3.21, 3.23, 15.28], [0.56, 2.11, 16.33], [3.07, 1.15, 17.32], [0.51, 0.07, 18.36], [3.05, 3.15, 19.38], [0.51, 2.1, 20.41], [3.06, 1.05, 21.44], [0.51, 4.11, 22.46], [3.05, 3.06, 23.49], [0.5, 2.02, 24.52], [3.06, 0.94, 25.55], [2.03, 7.1, 3.03], [4.58, 8.18, 4.05], [2.04, 5.1, 5.08], [4.57, 6.15, 6.11], [2.03, 7.19, 7.15], [4.57, 4.12, 8.16], [2.02, 5.16, 9.2], [4.55, 6.23, 10.23], [2.02, 7.32, 11.29], [4.51, 4.16, 12.29], [1.57, 5.3, 13.38], [3.18, 7.41, 15.25], [0.49, 6.33, 16.27], [3.06, 5.28, 17.3], [0.51, 4.21, 18.34], [3.05, 7.27, 19.38], [0.51, 6.22, 20.41], [3.06, 5.16, 21.43], [0.51, 8.23, 22.46], [3.05, 7.18, 23.49], [0.5, 6.13, 24.52], [3.06, 5.05, 25.55], [2.03, 11.22, 3.02], [4.58, 12.29, 4.05], [2.04, 9.21, 5.08], [4.57, 10.26, 6.1], [2.03, 11.31, 7.14], [4.57, 8.24, 8.16], [2.04, 9.3, 9.2], [4.6, 10.33, 10.21], [2.0, 11.46, 11.27], [4.57, 8.27, 12.32], [1.83, 9.5, 13.34], [3.34, 11.53, 15.17], [0.52, 10.37, 16.28], [3.07, 9.4, 17.32], [0.51, 8.32, 18.35], [3.05, 11.39, 19.38], [0.51, 10.33, 20.41], [3.06, 9.28, 21.44], [0.51, 12.35, 22.46], [3.05, 11.29, 23.49], [0.5, 10.25, 24.52], [3.06, 9.17, 25.55], [2.03, 15.34, 3.02], [4.58, 16.41, 4.05], [2.04, 13.33, 5.08], [4.58, 14.38, 6.11], [2.03, 15.42, 7.13], [4.58, 12.35, 8.16], [2.02, 13.42, 9.19], [4.57, 14.37, 10.29], [2.04, 15.54, 11.24], [1.89, 13.57, 13.27], [3.15, 15.68, 15.19], [0.48, 14.5, 16.25], [3.06, 13.51, 17.29], [0.52, 12.43, 18.34], [3.05, 15.5, 19.38], [0.51, 14.44, 20.4], [3.06, 13.4, 21.43], [0.51, 16.46, 22.46], [3.05, 15.41, 23.49], [0.5, 14.36, 24.52], [3.06, 13.29, 25.55], [0.82, 2.76, 13.74]]}, "notes_on_the_results": {"doubts": ["For W in place of Ta, with one Ta vacancy, at the boundary: it probably lies lower just beyond the searched zone, so it may not stay at the boundary.", "For W in place of Ta, with one Ta vacancy, in the perfect crystal: the final single point at its highest point in any direction is magnetic, which lowers it by 0.08 eV in r²SCAN, and it wasn't relaxed in that state."]}, "run_times": ["search for forms and paths on the learned potential PET-MAD, 2 runs (207 atoms): 96 to 10,482 s each on 16 vCPUs (AMD EPYC, AMD EPYC 9755).", "r²SCAN relaxations of forms, paths and saddles in the DFT code, 32 runs (207 atoms): 22 to 198 s each on one H100.", "force constants on the learned potential PET-MAD, from which DFT's optimiser starts, 30 runs (207 atoms): 48 to 348 s each on 8 vCPUs (AMD EPYC, AMD EPYC 9755, Intel Xeon).", "search for forms and paths on the learned potential PET-MAD, 22 runs (127 to 207 atoms): 2 to 2,681 s each on 8 vCPUs (AMD EPYC, AMD EPYC 9755, Intel Xeon).", "r²SCAN single point, with a search for lower electronic states, in the DFT code, 21 runs (127 to 207 atoms): 43 to 465 s each on one H100.", "PBEsol stresses of the perfect crystal, for its lattice, in the DFT code (2 atoms): 7 s on 16 vCPUs (AMD EPYC).", "PBEsol single point, with a search for lower electronic states, in the DFT code, 7 runs (127 to 207 atoms): 28 to 48 s each on one H100.", "RPBE stresses of the perfect crystal, for its lattice, in the DFT code (2 atoms): 10 s on 16 vCPUs (AMD EPYC).", "RPBE single point, with a search for lower electronic states, in the DFT code, 7 runs (127 to 207 atoms): 41 to 65 s each on one H100.", "r²SCAN single point, with a search for lower electronic states, in the DFT code, 2 runs (128 to 208 atoms): 491 to 5,314 s each on 16 vCPUs (AMD EPYC).", "PBEsol single point, with a search for lower electronic states, in the DFT code, 2 runs (128 to 208 atoms): 308 to 922 s each on 16 vCPUs (AMD EPYC).", "RPBE single point, with a search for lower electronic states, in the DFT code, 2 runs (128 to 208 atoms): 261 to 1,080 s each on 16 vCPUs (AMD EPYC).", "r²SCAN relaxations of forms, paths and saddles in the DFT code, 16 runs (127 atoms): 484 to 2,084 s each on 8 vCPUs (AMD EPYC 9755)."]}